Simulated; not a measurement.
{"fragment": "SiH3CH3", "formula": "SiCH6", "covered_by": "CH2CHCH2*, 3 in the cell, or 2.9 a nm²", "face": "δ-Ni₂Si(100)", "about": "Part of a network of reactions for the thermal atomic layer deposition of Ni2Si on itself. The slab was cut from the crystal at rev-vdW-DF2's lattice (a = 5.016, b = 3.715, c = 7.040 Å), and is 6.9 Å thick, with its lowest 44% of atoms held and Ni outermost. In rev-vdW-DF2 it had the lowest surface energy, by only 1 to 3%, of 57 endings of 9 low-index faces that aren't polar, each in its smallest cell, at chemical potentials midway between those of the film's equilibria with its two neighbouring solids. In rev-vdW-DF2's tests of this slab with Cl, CO and an adatom, a finer k-mesh than the energies' moved an energy of adsorption by up to 0.007 eV (0.5%), a wider cell (where the site was the same) by 0.009 eV (0.7%), and more held layers by 0.07 eV (5.0%), where the percentages are of those energies' mean size. The film is taken to be this form of the crystal, though it may grow in another, or be amorphous.", "method": "Plane-wave PAW DFT in our DFT code. rev-vdW-DF2 made the structures and vibrations, from starts that learned potentials proposed, and r²SCAN+rVV10, optB88-vdW and RPBE are single points on those structures. optB88-vdW is close kin to rev-vdW-DF2, so their agreement shows little. RPBE has no dispersion, so it binds large fragments too weakly, to the slab and to each other. A star marks what is adsorbed. Energies are electronic, with no zero-point energy unless they say so. PET-MAD ran with D3 dispersion. The slab is Ni48Si24, with its lowest 32 atoms held, in a cell of 1.05 nm² by 25 Å, with a dipole correction. Its k-mesh is 2×2 shifted for structures and 3×3 for energies, which are extrapolated from a Gaussian smearing of 0.2 eV. Each energy had a search for lower electronic states. rev-vdW-DF2's also tested for a magnet, and the other methods have spin only where it found one. In a bond or a structure the slab's atoms are marked (s) and the layer's (l), and z is from the slab's highest atom under the layer alone. Atoms count as bonded within 1.22 times the sum of their covalent radii plus 0.1 Å, and hollows of different stacking aren't told apart. Wavenumbers are with the slab held still, so by the reduced mass the stretch of a bond to one of its atoms is too low, by up to about half where that atom is much the lighter. The layer is held still too, so the stretch of a heavy atom's bond to one of its light atoms can be several times too low. The layer's copies are spectators, and whatever the equation names is added to them. Every structure has that same count, which stay whole on the slab but are arranged anew, and its energy is taken against the layer alone, as its own search arranged it, which needn't be the lowest way. What is added can squeeze the spectators into the rest of a small cell, which can cost more than on a wide face at this coverage. Only a metal atom that is added, bare or in a complex, may bond to spectators, and not if one of its ligands is their like. Any other bond to one counts as another species, and so as another step. Whether such a layer would form, or last at a process's temperature, isn't tested here.", "the_layer_alone_in_rev-vdW-DF2": {"copies_by_their_bonds": {"C to 1 Ni (×3)": 3}}, "known_errors": ["Against 9 binding energies of H, O and small molecules on Ru, Rh and Ir, derived from measurements, the mean absolute error was 0.33 eV (29% of the mean size) in rev-vdW-DF2, 0.49 (43%) in r²SCAN+rVV10, 0.33 (29%) in optB88-vdW and 0.29 (25%) in RPBE. In rev-vdW-DF2, all of them were too strong. RPBE's error is mostly that of NH₃ and two alkanes, which it binds too weakly or not at all. In rev-vdW-DF2, 7 differences between them of over 0.2 eV (0.61 on average) were 25% off, and 100% had the right sign. So rev-vdW-DF2 missed our pass mark (0.2 eV and 25%, with differences under 50% off and 85% right in sign). Trends between faces are barely tested. No measured case had a halogen, a precursor or a large ligand, or was on Mo or a compound.", "That check is of clean faces. Among spectators only two values were checked, water's binding among O on Ru and CO's barrier to burning among O on Rh (with 0.44 of a layer, against the measured 0.5), and the mean absolute error was 0.18 eV (20% of the mean size) in rev-vdW-DF2, 0.33 (37%) in r²SCAN+rVV10, 0.18 (21%) in optB88-vdW and 0.27 (30%) in RPBE. These are too few for a pass.", "A lower arrangement may exist. A fragment that is no step's reactant has seldom had such a start.", "Of 161 random states and tops on covered faces, a search twice as long from another seed found one lower by over 0.1 eV for 29 (18%), by 1.12 eV at most, and only a higher one for 25. It found one for 1 of the 2 that had none.", "In 14 random cases with no spin in the narrower cells, VASP's r²SCAN+rVV10 gave the saddles' heights over their two ends within 0.008 eV of this program's on average (1.0% of their mean size), and 0.04 eV at worst."], "search": "The learned potential PET-MAD relaxed 56 starts, and then 48 changes to the lowest. The starts brought the free molecule down onto the layer or into a hole in it, or took its poses from the clean face, so a lower form may lie behind a barrier. Some were set aside, as it broke up (3 starts). Another learned potential relaxed the lowest again. DFT relaxed 5 of the proposed structures.", "reaction": "SiH3CH3(g) → SiH3CH3*", "its_energy_eV": {"covered": {"rev-vdW-DF2": -1.28, "r²SCAN+rVV10": -1.51, "optB88-vdW": -1.22, "RPBE": -0.27, "range": "1.24 eV, 116% of their mean size (0.29 eV without RPBE)", "signs": "agree"}, "clean": {"rev-vdW-DF2": -1.8, "r²SCAN+rVV10": -2.1, "optB88-vdW": -1.67, "RPBE": -1.05}}, "rise_from_the_clean_face_eV": {"rev-vdW-DF2": 0.52, "r²SCAN+rVV10": 0.59, "optB88-vdW": 0.45, "RPBE": 0.78, "range": "0.33 eV, 56% of their mean size (0.14 eV without RPBE)", "signs": "agree"}, "entrance": "PET-MAD pressed the molecule through the layer onto the slab and lifted it off in several ways, and DFT relaxed only the highest point of the lowest one or two, with the height of its centre held and springs that keep its bonds from stretching far, which can raise it. A point whose layer then moved by over 0.8 Å is passed over, so the easiest way in may be lower. It lay 4.0 Å from the slab, and at -0.25 eV against the free molecule in rev-vdW-DF2. So no clear barrier over the gas was seen, but the potential may hide one further in. The layer moved by up to 0.4 Å in that relaxation, so a point further in may lie higher.", "in_rev-vdW-DF2": {"bonded": "Si to 2 Ni; H to 1 Ni (×2)", "bonded_on_the_clean_face": "Si to 2 Ni; H to 1 Ni (×2)", "bonds_to_the_slab_Å": {"Si5–Ni(s)": [2.29, 2.29], "H7–Ni(s)": [1.55], "H8–Ni(s)": [1.58]}, "own_bonds_Å": {"C1–H2": 1.1, "C1–H3": 1.1, "C1–H4": 1.1, "C1–Si5": 1.89, "Si5–H6": 1.5, "Si5–H7": 1.81, "Si5–H8": 1.75}, "bader_charge_e": -0.03, "bader_charges_e": {"C1": -0.7, "H2": 0.01, "H3": 0.02, "H4": 0.01, "Si5": 2.1, "H6": -0.66, "H7": -0.35, "H8": -0.45}, "work_function_eV": {"the_layer_alone": 4.24, "with_it": 4.14}, "wavenumbers_cm-1": "83 128 178 216 238 277 401 517 662 675 687 750 796 879 982 1227 1402 1411 1599 1663 2121 2940 3011 3039", "to_the_nearest_spectators_Å": ["H6–H(l) 2.13", "H8–H(l) 2.84", "Si5–H(l) 3.13"], "structure_Å": "C1 0.00 0.00 2.98; H2 -0.45 -0.65 3.75; H3 0.87 -0.52 2.55; H4 0.36 0.91 3.48; Si5 -1.24 0.51 1.66; H6 -2.16 1.49 2.32; H7 -0.12 1.75 0.95; H8 -2.30 -0.87 1.57; Ni(s) -0.44 1.09 -0.42; Ni(s) -2.17 -0.76 0.00; H(l) -4.07 2.42 2.40; H(l) -3.99 -3.13 1.86; H(l) -0.54 -2.50 2.16"}, "doubts": ["Some of these results are doubtful; see the notes after them."], "notes_on_the_results": {"doubts": ["On PET-MAD 7 of 40 starts of SiH3CH3* on the clean face broke up, so it may split as it lands. Its state is only the lowest that stayed whole."]}, "run_times": ["a search for a fragment's layers with the learned potential PET-MAD (152 atoms): 7,235 s on 16 vCPUs (AMD EPYC).", "anneals by molecular dynamics, and relaxations with a learned potential, and not DFT (96 atoms): 108 s on one shared H100.", "relaxations with a learned potential, and not DFT, 2 runs (96 to 104 atoms): 1 to 2 s each on one shared H100.", "rev-vdW-DF2 relaxation of a slab in our DFT code, 10 runs (96 to 104 atoms): 95 to 307 s each on 16 vCPUs (AMD EPYC, Intel Xeon).", "rev-vdW-DF2 single point on a slab in our DFT code, with a search for lower electronic states, 6 runs (96 to 104 atoms): 31 to 431 s each on 16 vCPUs (AMD EPYC).", "a search for a fragment's poses with the learned potential PET-MAD (80 atoms): 400 s on 16 vCPUs (AMD EPYC).", "a search for a fragment's poses among spectators with the learned potential PET-MAD (104 atoms): 907 s on 16 vCPUs (AMD EPYC).", "r²SCAN+rVV10 single point on a slab in our DFT code, with a search for lower electronic states, 4 runs (96 to 104 atoms): 148 to 309 s each on 16 vCPUs (AMD EPYC, Intel Xeon).", "optB88-vdW single point on a slab in our DFT code, with a search for lower electronic states, 4 runs (96 to 104 atoms): 51 to 65 s each on 16 vCPUs (AMD EPYC).", "RPBE single point on a slab in our DFT code, with a search for lower electronic states, 4 runs (96 to 104 atoms): 33 to 94 s each on 16 vCPUs (AMD EPYC, Intel Xeon).", "rev-vdW-DF2 force constants of an adsorbate by finite differences in our DFT code, 2 runs (104 atoms): 376 to 729 s each on 16 vCPUs (AMD EPYC, Intel Xeon).", "rev-vdW-DF2 relaxation with a molecule's height held in our DFT code, with the learned potential PET-MAD choosing the steps, 2 runs (104 atoms): 268 to 284 s each on 16 vCPUs (Intel Xeon)."]}